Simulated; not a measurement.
{"formula": "Li4Fe2WTeO12", "space_group": "P1", "property": "effective masses", "method": {"name": "r²SCAN+U without spin–orbit coupling or phonons, as the bare bands' conductivity masses, averaged over each edge's carriers at 300 K", "program": "The DFT code and BoltzTraP2 26.3.1"}, "notes": ["A carrier's mass is the harmonic mean over directions.", "The distance to the next band is the least at one k-point, among the states within 0.1 eV of the edge.", "The moments are held in their order, which a real crystal may have lost at 300 K. Another order, even of nearly the same energy, can halve or double a heavy mass.", "Values are capped at 50 mₑ. A heavier mass is only rough, and the interpolation's noise can make it far too light.", "The calculated cell is nearly 4 copies of a smaller one. That folds the bands, so the next band can be the same one, brought from another wavevector.", "These masses can depend strongly on the U, and with the same U two codes differed by a quarter in one of our tests. Real carriers in such a crystal may hop as small polarons, which are left out.", "The remaining notes are on the crystal's structure and ground state.", "In our tests on oxides, the gap in r²SCAN with a U missed measured ones by 0.5 eV on average, and was about as often too wide as too narrow.", "r²SCAN+U can choose the wrong magnetic order, or give one to a crystal that really has none."], "caution": "Some of these results are doubtful; see the notes after them.", "structure": {"cell": {"a": 5.108, "b": 5.298, "c": 7.233, "alpha": 84.86, "beta": 90.69, "gamma": 92.16}, "sites": [["Li", "1a", 0, 0, 0], ["Li", "1a", -0.0015, 0.005, 0.5012], ["Li", "1a", 0.4972, 0.5087, -0.0009], ["Li", "1a", 0.5092, 0.5044, 0.501], ["Fe", "1a", 0.0078, 0.5768, 0.7825], ["Fe", "1a", 0.5129, 0.067, 0.2917], ["W", "1a", 0.0058, 0.5734, 0.2807], ["Te", "1a", 0.5053, 0.0812, 0.7922], ["O", "1a", 0.1246, 0.5989, 0.04], ["O", "1a", 0.1818, 0.9082, 0.735], ["O", "1a", 0.1903, 0.2976, 0.3671], ["O", "1a", 0.3244, 0.781, 0.3587], ["O", "1a", 0.3408, 0.3987, 0.7395], ["O", "1a", 0.3776, 0.1048, 0.0476], ["O", "1a", 0.6355, 0.1071, 0.5425], ["O", "1a", 0.6913, 0.4012, 0.238], ["O", "1a", 0.6913, 0.7937, 0.874], ["O", "1a", 0.8141, 0.2842, 0.8661], ["O", "1a", 0.8419, 0.8958, 0.248], ["O", "1a", 0.8876, 0.6051, 0.5482]], "relaxed_in": "r²SCAN+U (U = 2.5 eV on Fe and 3 eV on W)", "starting_structure": "a calculated one from the Alexandria database"}, "values": {"electron_mass_mₑ": 2.4, "electron_masses_by_direction_mₑ": {"at 2° from c": 1.4, "at 5° from [110]": 1.9, "at 5° from [1−10]": "over 50"}, "electron_density_of_states_mass_mₑ": 5.8, "effective_density_of_conduction_states_at_300_K_per_cm3": 3.5e+20, "distance_to_the_next_conduction_band_of_its_spin_eV": 0.03, "hole_mass_mₑ": 3.3, "hole_masses_by_direction_mₑ": {"at 6° from [1−10]": 1.3, "at 5° from [110]": 10, "at 4° from the normal to the ab plane": 37}, "hole_density_of_states_mass_mₑ": 5.8, "effective_density_of_valence_states_at_300_K_per_cm3": 3.5e+20, "distance_to_the_next_valence_band_of_its_spin_eV": 0.06}, "ground_state": {"method": "r²SCAN+U", "program": "dft", "energy_above_hull_meV_per_atom": 105, "magnetic_order": "antiferromagnetic"}, "notes_on_the_results": {"notes": ["Electrons: 1.44 mₑ at 2° from c, 1.89 at 5° from [110] and 51 at 5° from [1−10], with a harmonic mean of 2.41. Their density-of-states mass, with all bands and valleys, is 5.78 mₑ. At the edge's own wavevector, the next band of its spin lies 0.35 eV higher. Among the states within 0.1 eV of the edge, that vertical distance falls to about 0.03 eV.", "The gap of these bands, 0.50 eV, is well under HSE06's, 1.46, but HSE06 can overstate the gaps of such compounds, so either may be the nearer.", "The real crystal may be a metal, without these band edges."], "on_the_method": {"known_error": "We have no test on magnets or on bands as narrow as its holes', whose masses depend strongly on the functional and the U, and whose real carriers often hop as small polarons."}}, "run_times": {"this_property": ["r²SCAN+U single point with band energies, 6 runs (40 atoms, 96 k-points, spin-polarised): from 70 s (bands at 1 k-point) to 12 min (bands at 320 k-points) on 16 vCPUs (Intel Xeon), summing to 35 min.", "BoltzTraP2, band interpolation and Boltzmann transport (40 atoms, 14 bands, 609 irreducible k-points): 13 s on 4 vCPUs (AMD EPYC).", "Together these used 9.4 vCPU-hours."]}}